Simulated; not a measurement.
{"property": "hyperfine couplings of a paramagnetic defect, as ESR and ENDOR would see them", "host": "quartz-type GeO₂", "formula": "GeO2", "defect": "N on a site of O", "symbol": "N_O", "charge": 1, "spin_S": "1", "method": "Every coupling is calculated by DFT, and not measured, in the plane-wave PAW program VASP 6.6.1 (a patched build), with the tensors as in Szász, Hornos, Marsman and Gali (Phys. Rev. B 88, 075202). Each is under its method's name: the screened hybrid HSE06; DD-PBE0, an unscreened hybrid with a share of 1/ε∞ = 0.339 of exact exchange (with ε∞ from r²SCAN in our DFT code); the meta-GGA r²SCAN; or the GGA PBEsol. With less exact exchange a trapped carrier tends to spread further. The cell has 126 sites, on r²SCAN's lattice from our DFT code, with the Γ point alone, a cutoff of 400 eV and the PAW files Ge_d_GW, N and O. The starting structure and the spin came from an earlier search over sites, shapes and spins, in r²SCAN and HSE06 in our DFT code. HSE06 relaxed it at that spin, aiming at forces under 0.05 eV/Å. Each method was then made self-consistent at that one structure and spin, from HSE06's orbitals. The contact term includes VASP's perturbative term for the core's polarisation at N and O, which VASP finds with a GGA's potential in every method. It leaves out the frozen core's polarisation at Ge. The calculation is scalar-relativistic, with no spin–orbit coupling, and so has no g shift and no orbital term. It has no vibrations either. Nuclear spins, moments and abundances are from EasySpin's table, after Stone (IAEA INDC(NDS)-0658 and 0650).", "lab_check": "For nuclei other than transition-metal guests' own, the method passed its check against 73 measured couplings of 45 centres: HSE06's median error in a coupling's size was 7%, with 65 within 30%. DD-PBE0's was 7%, r²SCAN's 10% and PBEsol's 19%. HSE06's median error in 16 measured quadrupole couplings' sizes was 8%, and 58 of 71 centres had the point group of their source's model. Signs weren't checked, and many of the measured values were read from abstracts or from others' tables. Another 8 measured centres have no finished calculation.", "known_error": "In tests in HSE06 on a few centres, the largest coupling of the atom with the most spin changed by up to 7% in a cell twice as large (5 centres, in SiC, AlN, Si₃N₄ and HfO₂), by up to 3% with a higher cutoff and finer grids (9 centres), and by under 1% when relaxed further (10). In the first two of those tests, weaker couplings changed by up to 11% and 6%. All of those were at the Γ point. For five more centres in smaller cells of InGaZnO₄, In₂O₃ and ZnO, three of them at a mean-value point, the higher cutoff and finer grids changed none by over 4%. In narrower gaps the spin reaches further, and the errors are larger: for Se⁺ in Si, in PBEsol, 512 sites on a mesh changed the nearest Si's coupling by about 20%, and a weaker one by over a factor of two. Each PAW file was tested on a few small radicals or free ions, against all-electron X2C in PySCF in the same functional, with the coupling's operator by our own code. Each isotope below has VASP's error in a for the worst test with s-like spin, and for the worst with pure p or d spin, whose a comes from polarisation alone, where there was such a test. Those errors are percentages of the all-electron HSE06 value, and a positive one lies on the side away from zero. With p or d spin, much of r²SCAN's and PBEsol's difference from HSE06 in a is this error in the core's treatment, so b and the atoms' spins compare the functionals more fairly. The field gradients weren't tested in that way. Quadrupole couplings of B, Zn, Ga, Ge and In may be somewhat off. Searching 61 defects again, with three times the random moves, found a lower state at 7 of their 183 stable charges (4%).", "definitions": "Couplings are for H = S·A·I, with the state's whole spin S, and include the sign of the isotope's magnetic moment. The isotropic part a is the contact term. The axial part b is half of the dipolar principal value of largest size, so an axial tensor has a + 2b along its axis and a − b across it. At g = 2, 28.0 MHz splits a line by 1 mT. Vzz is the electric field gradient's principal value of largest size, and η is |Vxx − Vyy|/|Vzz|. In the methods other than HSE06, b and Vzz are from the principal values whose axes lie nearest to HSE06's. An atom's spin is the net spin, in electrons, of all the space that is nearer to it than to any other atom, so a vacancy's is shared among its neighbours. The parts by angular momentum are those within its PAW sphere, which misses much of a diffuse orbital and can take in some of a neighbour's. Places are in Å from the defect's middle. They and the axes are in the Cartesian frame of the primitive cell below. A small v is a vacancy.", "notes": ["The search met a lower state, at this charge or another, in which the host had rearranged further or another defect had formed. That state wasn't taken as a start."], "structure_in_HSE06": {"in_words": "One N lies on a 2-fold site of O, with 2 Ge at 1.93 to 1.95 Å.", "atoms_as_element_x_y_z_spin": ["N 0.00 0.00 0.00 1.84", "Ge -1.77 -0.11 0.76 0.00", "Ge 1.18 -0.56 -1.45 -0.01"]}, "spin_on_all_atoms_by_element": {"HSE06": {"Ge": -0.01, "N": 1.84, "O": 0.17}, "DD-PBE0": {"Ge": -0.01, "N": 1.87, "O": 0.14}, "r²SCAN": {"Ge": -0.02, "N": 1.8, "O": 0.22}, "PBEsol": {"Ge": 0.0, "N": 1.69, "O": 0.32}}, "isotopes": {"¹⁴N": {"I": "1", "γ/2π_MHz/T": 3.078, "Q_barn": 0.02044, "natural_abundance_percent": 99.632, "tests_on_radicals": {"with s-like spin": {"all_electron_a_in_HSE06_MHz": 127, "VASP's_error_percent": {"HSE06": 2, "r²SCAN": 13, "PBEsol": 5}}, "with pure p spin": {"all_electron_a_in_HSE06_MHz": 26.2, "VASP's_error_percent": {"HSE06": 6, "r²SCAN": 67, "PBEsol": 22}}, "VASP's_error_in_b_in_HSE06_percent": 3}}, "¹⁷O": {"I": "5/2", "γ/2π_MHz/T": -5.774, "Q_barn": -0.0256, "natural_abundance_percent": 0.038, "tests_on_radicals": {"with s-like spin": {"all_electron_a_in_HSE06_MHz": -275, "VASP's_error_percent": {"HSE06": 3, "r²SCAN": 15, "PBEsol": 6}}, "with pure p spin": {"all_electron_a_in_HSE06_MHz": -58.8, "VASP's_error_percent": {"HSE06": 5, "r²SCAN": 69, "PBEsol": 19}}, "VASP's_error_in_b_in_HSE06_percent": 2}}, "⁷³Ge": {"I": "9/2", "γ/2π_MHz/T": -1.49, "Q_barn": -0.19, "natural_abundance_percent": 7.73, "tests_on_radicals": {"with s-like spin": {"all_electron_a_in_HSE06_MHz": -209, "VASP's_error_percent": {"HSE06": -3, "r²SCAN": -4, "PBEsol": 0}}, "with pure p spin": {"all_electron_a_in_HSE06_MHz": -60.2, "VASP's_error_percent": {"HSE06": -12, "r²SCAN": -18, "PBEsol": 1}}, "VASP's_error_in_b_in_HSE06_percent": -1}}}, "about_the_shells": "No symmetry was imposed on the runs. The approximate point group has those of the crystal's operations that keep the nearby atoms within 0.07 Å (0.2 Å in a flexible network, if its bonds match), and the main spins and their couplings within 15%, in HSE06 or on a mesh if one was run. Spins and tensors are averaged over it, since the supercell and its k-point often have less symmetry than the defect. Where they split like nuclei by more than that, the group found is too low. A shell is the nuclei of one element that lie about as far from the defect's middle and whose principal values match within about 5% of the largest, by symmetry or by chance. Its values are their mean, and its place, neighbours and axis are those of one of them. Only the defect's own atoms, those with the most spin and the most strongly coupled are given, and none that lies nearly as close to the defect's image in the next cell. The values are for one frozen structure, whose spin can be gathered on fewer atoms than ESR finds. A real centre that hops or tunnels between like distortions shows their average, and one on another of the host's sites may differ.", "approximate_point_group": "C1", "shells": [{"nucleus": "¹⁴N", "count": 1, "role": "the defect's own and the one with the most spin in HSE06", "place_Å": "0.00 0.00 0.00", "neighbours": "2 Ge at 1.93 to 1.95 Å", "spin_on_each_atom": {"HSE06": 1.839, "DD-PBE0": 1.867, "r²SCAN": 1.797, "PBEsol": 1.685}, "spin_in_its_sphere_in_HSE06": {"s": 0.046, "p": 1.196}, "isotropic_a_MHz": {"HSE06": 30.7, "DD-PBE0": 34.1, "r²SCAN": 57.4, "PBEsol": 23.5}, "core's_part_of_a_in_HSE06_MHz": -44.9, "axial_b_MHz": {"HSE06": -22.2, "DD-PBE0": -22.4, "r²SCAN": -21.7, "PBEsol": -20.0}, "principal_values_in_HSE06_MHz": [54.0, 51.7, -13.7], "axis_of_b_in_HSE06": "0.79 -0.11 -0.60", "quadrupole_coupling_eQVzz/h_MHz": {"HSE06": -3.61, "DD-PBE0": -3.73, "r²SCAN": -3.31, "PBEsol": -2.73}, "η_in_HSE06": 0.05}, {"nucleus": "¹⁷O", "count": 1, "place_Å": "-2.45 -0.73 -0.70", "from_the_nearest_atom_with_the_most_spin_Å": 2.65, "neighbours": "2 Ge at 1.73 to 1.76 Å", "spin_on_each_atom": {"HSE06": 0.039, "DD-PBE0": 0.034, "r²SCAN": 0.047, "PBEsol": 0.06}, "spin_in_its_sphere_in_HSE06": {"s": 0.003, "p": 0.033}, "isotropic_a_MHz": {"HSE06": -10.7, "DD-PBE0": -10.8, "r²SCAN": -11.5, "PBEsol": -9.73}, "core's_part_of_a_in_HSE06_MHz": 2.61, "axial_b_MHz": {"HSE06": -3.29, "DD-PBE0": -2.97, "r²SCAN": -3.89, "PBEsol": -4.52}, "principal_values_in_HSE06_MHz": [-17.3, -8.19, -6.66], "axis_of_b_in_HSE06": "0.90 0.44 0.02", "quadrupole_coupling_eQVzz/h_MHz": {"HSE06": -7.45, "DD-PBE0": -7.52, "r²SCAN": -7.11, "PBEsol": -6.99}, "η_in_HSE06": 0.62}, {"nucleus": "¹⁷O", "count": 1, "place_Å": "0.42 -2.05 -1.84", "from_the_nearest_atom_with_the_most_spin_Å": 2.79, "neighbours": "2 Ge at 1.72 to 1.77 Å", "spin_on_each_atom": {"HSE06": 0.043, "DD-PBE0": 0.036, "r²SCAN": 0.055, "PBEsol": 0.073}, "spin_in_its_sphere_in_HSE06": {"s": 0.001, "p": 0.039}, "isotropic_a_MHz": {"HSE06": -3.22, "DD-PBE0": -3.62, "r²SCAN": -3.96, "PBEsol": -1.71}, "core's_part_of_a_in_HSE06_MHz": 3.3, "axial_b_MHz": {"HSE06": -4.11, "DD-PBE0": -3.61, "r²SCAN": -5.05, "PBEsol": -6.08}, "principal_values_in_HSE06_MHz": [-11.4, 1.24, 0.55], "axis_of_b_in_HSE06": "-0.40 0.70 0.59", "quadrupole_coupling_eQVzz/h_MHz": {"HSE06": -7.51, "DD-PBE0": -7.59, "r²SCAN": -7.16, "PBEsol": -7.03}, "η_in_HSE06": 0.46}, {"nucleus": "⁷³Ge", "count": 1, "place_Å": "-1.77 -0.11 0.76", "from_the_nearest_atom_with_the_most_spin_Å": 1.93, "neighbours": "3 O at 1.71 to 1.73 Å and 1 N at 1.93 Å", "spin_on_each_atom": {"HSE06": -0.004, "DD-PBE0": -0.005, "r²SCAN": -0.01, "PBEsol": -0.003}, "spin_in_its_sphere_in_HSE06": {"s": -0.006, "p": -0.017, "d": 0.006}, "isotropic_a_MHz": {"HSE06": 9.19, "DD-PBE0": 9.52, "r²SCAN": 9.82, "PBEsol": 9.19}, "axial_b_MHz": {"HSE06": 0.3, "DD-PBE0": 0.34, "r²SCAN": 0.42, "PBEsol": 0.28}, "principal_values_in_HSE06_MHz": [9.8, 9.0, 8.77], "axis_of_b_in_HSE06": "0.95 0.28 -0.10", "quadrupole_coupling_eQVzz/h_MHz": {"HSE06": -58.1, "DD-PBE0": -60.4, "r²SCAN": -52.1, "PBEsol": -48.4}, "η_in_HSE06": 0.12}, {"nucleus": "⁷³Ge", "count": 1, "place_Å": "1.18 -0.56 -1.45", "from_the_nearest_atom_with_the_most_spin_Å": 1.95, "neighbours": "3 O at 1.71 to 1.72 Å and 1 N at 1.95 Å", "spin_on_each_atom": {"HSE06": -0.005, "DD-PBE0": -0.006, "r²SCAN": -0.011, "PBEsol": -0.005}, "spin_in_its_sphere_in_HSE06": {"s": -0.006, "p": -0.017, "d": 0.005}, "isotropic_a_MHz": {"HSE06": 7.92, "DD-PBE0": 8.12, "r²SCAN": 8.33, "PBEsol": 8.0}, "axial_b_MHz": {"HSE06": 0.23, "DD-PBE0": 0.27, "r²SCAN": 0.38, "PBEsol": 0.23}, "principal_values_in_HSE06_MHz": [8.39, 7.73, 7.65], "axis_of_b_in_HSE06": "-0.51 0.41 0.76", "quadrupole_coupling_eQVzz/h_MHz": {"HSE06": -62.8, "DD-PBE0": -65.4, "r²SCAN": -56.3, "PBEsol": -51.9}, "η_in_HSE06": 0.19}, {"nucleus": "¹⁷O", "count": 1, "place_Å": "0.31 -2.80 1.16", "from_the_nearest_atom_with_the_most_spin_Å": 3.05, "neighbours": "2 Ge at 1.75 Å", "spin_on_each_atom": {"HSE06": 0.014, "DD-PBE0": 0.012, "r²SCAN": 0.017, "PBEsol": 0.022}, "spin_in_its_sphere_in_HSE06": {"s": 0.001, "p": 0.011}, "isotropic_a_MHz": {"HSE06": -3.91, "DD-PBE0": -3.83, "r²SCAN": -4.86, "PBEsol": -4.26}, "core's_part_of_a_in_HSE06_MHz": 0.82, "axial_b_MHz": {"HSE06": -1.3, "DD-PBE0": -1.19, "r²SCAN": -1.57, "PBEsol": -1.79}, "principal_values_in_HSE06_MHz": [-6.52, -2.66, -2.56], "axis_of_b_in_HSE06": "0.02 0.86 -0.51", "quadrupole_coupling_eQVzz/h_MHz": {"HSE06": -7.34, "DD-PBE0": -7.38, "r²SCAN": -7.07, "PBEsol": -7.07}, "η_in_HSE06": 0.72}, {"nucleus": "¹⁷O", "count": 1, "place_Å": "0.87 0.63 -2.64", "from_the_nearest_atom_with_the_most_spin_Å": 2.85, "neighbours": "2 Ge at 1.72 to 1.76 Å", "spin_on_each_atom": {"HSE06": 0.017, "DD-PBE0": 0.014, "r²SCAN": 0.022, "PBEsol": 0.031}, "spin_in_its_sphere_in_HSE06": {"s": 0.001, "p": 0.015}, "isotropic_a_MHz": {"HSE06": -1.85, "DD-PBE0": -1.91, "r²SCAN": -2.08, "PBEsol": -1.3}, "core's_part_of_a_in_HSE06_MHz": 1.23, "axial_b_MHz": {"HSE06": -1.83, "DD-PBE0": -1.59, "r²SCAN": -2.27, "PBEsol": -2.88}, "principal_values_in_HSE06_MHz": [-5.5, -0.18, 0.14], "axis_of_b_in_HSE06": "-0.42 0.06 0.90", "quadrupole_coupling_eQVzz/h_MHz": {"HSE06": -7.58, "DD-PBE0": -7.64, "r²SCAN": -7.27, "PBEsol": -7.19}, "η_in_HSE06": 0.53}, {"nucleus": "¹⁷O", "count": 1, "place_Å": "0.81 0.57 3.00", "from_the_nearest_atom_with_the_most_spin_Å": 3.16, "neighbours": "2 Ge at 1.74 to 1.75 Å", "spin_on_each_atom": {"HSE06": 0.01, "DD-PBE0": 0.009, "r²SCAN": 0.013, "PBEsol": 0.018}, "spin_in_its_sphere_in_HSE06": {"s": 0.001, "p": 0.008}, "isotropic_a_MHz": {"HSE06": -2.52, "DD-PBE0": -2.44, "r²SCAN": -3.18, "PBEsol": -2.77}, "core's_part_of_a_in_HSE06_MHz": 0.63, "axial_b_MHz": {"HSE06": -1.07, "DD-PBE0": -0.97, "r²SCAN": -1.35, "PBEsol": -1.61}, "principal_values_in_HSE06_MHz": [-4.66, -1.49, -1.42], "axis_of_b_in_HSE06": "0.25 0.34 0.91", "quadrupole_coupling_eQVzz/h_MHz": {"HSE06": -7.31, "DD-PBE0": -7.35, "r²SCAN": -7.03, "PBEsol": -7.04}, "η_in_HSE06": 0.68}], "zero_field_splitting": {"about": "It's for H = D(Sz² − S(S+1)/3) + E(Sx² − Sy²), and has only the electrons' magnetic dipole interaction, in one spin-polarised determinant. That leaves out spin–orbit coupling, which matters beside heavier atoms, or where two spins share one atom or a diatomic. It isn't corrected for spin contamination, which can change it by tens of per cent. A D or an E under about 150 MHz can be wholly the supercell's, and where E is near D/3, D's sign means little. Unless symmetry makes it zero, a small E beside a large D is rough, and is given only as a bound. It missed its check against 8 measured centres in diamond, SiC and h-BN: HSE06's median error in D's size was 42%, with 6 too large, and PBEsol's was 23%.", "D_MHz": {"HSE06": 51995, "DD-PBE0": 53630, "r²SCAN": 51802, "PBEsol": 42151}, "size_of_E_MHz": {"HSE06": "under 600", "DD-PBE0": "under 610", "r²SCAN": "under 670", "PBEsol": "under 560"}, "axis_in_HSE06": "0.79 -0.11 -0.60"}, "agreement_between_methods": {"about": "Each is against HSE06. The overlap is 1 − Σ|s − s′|/Σ(|s| + |s′|) over all atoms, and is 1 where their spins are the same. The counts and the mean are over the shells above that have a principal value of 5 MHz or more in HSE06, and the mean is of the changes' sizes, in the principal value whose axis lies nearest to that of HSE06's largest.", "DD-PBE0": {"overlap_of_the_atoms'_spins": 0.99, "shells_with_the_same_sign_of_a": "7 of 7", "same_strongest_shell": true, "mean_change_in_the_largest_principal_value_percent": 5}, "r²SCAN": {"overlap_of_the_atoms'_spins": 0.97, "shells_with_the_same_sign_of_a": "7 of 7", "same_strongest_shell": true, "mean_change_in_the_largest_principal_value_percent": 21}, "PBEsol": {"overlap_of_the_atoms'_spins": 0.92, "shells_with_the_same_sign_of_a": "7 of 7", "same_strongest_shell": true, "mean_change_in_the_largest_principal_value_percent": 14}}, "host_crystal": {"space_group": "P3_121", "primitive_cell_Å": ["4.9873 0.0000 0.0000", "-2.4936 4.3191 0.0000", "0.0000 0.0000 5.6746"], "supercell_matrix": [[0, 1, -2], [2, -1, 0], [-3, -2, 0]], "nearest_image_Å": 12.4}, "run_times": ["a rough start in PBEsol or PBEsol+U, an HSE06 relaxation, and the couplings in HSE06 and then in the three other methods, in VASP (126 atoms): 6,563 s on 16 vCPUs (AMD EPYC)."]}